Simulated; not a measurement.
{"formula": "Sr2Bi2O5", "space_group": "Pnma", "property": "Seebeck coefficient against doping and temperature", "of": {"carriers": "holes"}, "method": {"name": "Boltzmann equation at a constant relaxation time, on r²SCAN's bands with spin–orbit coupling", "program": "The DFT code and BoltzTraP2 26.3.1", "known_error": "In our only tests with gaps over 1 eV in r²SCAN, on three oxides and TiCoSb, whose gaps reach 2.2 eV, it fell short of all 14 measured coefficients, typically by a third. Our checks add no k-points between the lines that a note describes, so a value can occasionally be off by several times what they show, above all where many bands cross near an edge, as in a supercell."}, "notes": ["Each mass is that of one parabolic band with as many holes and the same conductivity or Seebeck coefficient.", "While one sign of carrier conducts, the coefficient depends on how the relaxation time changes with energy, and not on its length. The second set of values has scattering in proportion to the density of states, which in doped crystals missed measurements by more, nearly always falling short, and sometimes had the wrong sign.", "The highest power factor is sought among the dopings of 10¹⁷ to 10²¹ per cm³ that give the coefficient the carriers' own sign, and leave the Fermi level within 0.5 eV of the gap.", "Doping only moves the Fermi level in the static crystal's bands, which is crude at 10²¹ per cm³. Phonon drag and polarons are left out, and whether the crystal can be so doped or so heated isn't calculated."], "caution": "Some of these results are doubtful; see the notes after them.", "structure": {"cell": {"a": 14.389, "b": 6.184, "c": 7.671}, "sites": [["Sr", "4c", 0.0533, 0.25, 0.1233], ["Sr", "4c", 0.0661, 0.25, 0.6267], ["Bi", "4c", 0.3089, 0.25, 0.3691], ["Bi", "4c", 0.3162, 0.25, 0.8837], ["O", "4c", 0.2582, 0.25, 0.6283], ["O", "8d", 0.0863, 0.5102, 0.3674], ["O", "8d", 0.0928, 0.511, 0.8821]], "relaxed_in": "r²SCAN", "starting_structure": "a calculated one from the Materials Project"}, "values": {"net_doping_per_cm3": [1e+18, 1e+19, 1e+20, 1e+21], "seebeck_coefficient_microvolt_per_K": {"300 K": [643, 445, 248, 84], "600 K": [724, 525, 328, 146], "900 K": [763, 565, 367, 173]}, "seebeck_coefficient_with_scattering_by_density_of_states_microvolt_per_K": {"300 K": [617, 419, 223, 38], "600 K": [684, 485, 288, 106], "900 K": [728, 530, 332, 144]}, "seebeck_coefficient_by_axis_microvolt_per_K": {"a": {"300 K": [612, 414, 222, 86], "600 K": [707, 508, 313, 134], "900 K": [762, 564, 367, 181]}, "b": {"300 K": [629, 431, 232, 29], "600 K": [670, 472, 272, 63], "900 K": [702, 503, 304, 104]}, "c": {"300 K": [646, 448, 250, 90], "600 K": [730, 531, 334, 152], "900 K": [768, 570, 372, 176]}}, "conductivity_over_relaxation_time_1e18_per_ohm_m_s": {"300 K": [0.016, 0.16, 1.6, 14], "600 K": [0.015, 0.15, 1.5, 13], "900 K": [0.013, 0.13, 1.3, 12]}, "conductivity_over_relaxation_time_by_axis_1e18_per_ohm_m_s": {"a": {"300 K": [0.0009, 0.0089, 0.083, 0.63], "600 K": [0.00067, 0.0067, 0.065, 0.56], "900 K": [0.00056, 0.0056, 0.055, 0.5]}, "b": {"300 K": [0.0061, 0.061, 0.6, 4.1], "600 K": [0.0042, 0.042, 0.4, 2.7], "900 K": [0.0028, 0.028, 0.27, 1.9]}, "c": {"300 K": [0.042, 0.42, 4.2, 39], "600 K": [0.039, 0.39, 3.9, 37], "900 K": [0.036, 0.36, 3.5, 33]}}, "fermi_level_below_the_valence_band_top_eV": {"300 K": [-0.13, -0.07, -0.01, 0.1], "600 K": [-0.32, -0.2, -0.08, 0.08], "900 K": [-0.52, -0.34, -0.16, 0.04]}, "conductivity_mass_in_electron_masses": {"300 K": [1.7, 1.7, 1.7, 2.0], "600 K": [1.9, 1.9, 1.9, 2.1], "900 K": [2.2, 2.2, 2.2, 2.4]}, "seebeck_mass_in_electron_masses": {"300 K": [3.2, 3.2, 3.1, 3.0], "600 K": [3.0, 3.0, 3.0, 2.9], "900 K": [2.7, 2.7, 2.7, 2.5]}, "highest_power_factor_over_relaxation_time_1e10_W_per_m_K2_s": {"300 K": 12, "600 K": 29, "900 K": 36}, "doping_at_that_power_factor_per_cm3": {"300 K": 3e+20, "600 K": 9e+20, "900 K": 9e+20}, "seebeck_coefficient_at_that_power_factor_microvolt_per_K": {"300 K": 165, "600 K": 154, "900 K": 179}, "gap_of_these_bands_eV": 2.62}, "ground_state": {"method": "r²SCAN", "program": "dft", "energy_above_hull_meV_per_atom": 0, "magnetic_order": "none"}, "notes_on_the_results": {"notes": ["The bands have a gap of 2.62 eV, against a gap of 2.67 eV without spin–orbit coupling.", "The sums count the calculated bands' states within 1.2 eV of the band edges, with BoltzTraP2's limit on the Fermi function's argument (fd._FD_XMAX) set to 60. For the second set, our script finds the mean squared velocity at each energy in bins of 0.005 meV, on up to eight randomly shifted k-meshes.", "BoltzTraP2 interpolated the bands from 603 k-points that symmetry leaves distinct, and misses further points near the edges by about 1 meV. The crystal's lattice planes lie up to 14.4 Å apart, so each k-point near a band edge was put on a line of 16 across the zone, at right angles to those planes. As a check, the sums were repeated with lines of half as many, and with a Fourier series that is smoother from one line to the next, each time with other random shifts. That changes the given tables of Seebeck coefficients and conductivities by 4% or less, with a coefficient's size taken as at least 86 μV/K and at most 500.", "The values without an axis are for grains of all orientations side by side. It can conduct under 5% as well along a as it does at best, so the coefficient there is of little use.", "The remaining notes are on the crystal's structure and ground state.", "Only estimates put some other structures of this formula higher, so one may still be lower. They rest partly on a stored DFT result in the DFT code's r²SCAN+rVV10, shifted by a fit to the scale of the DFT code's r²SCAN, and partly on a structure that a learned potential relaxed, and DFT didn't.", "Without spin–orbit coupling, a wide gap in r²SCAN of an oxide of Bi is typically within about 10% of the measured edge of absorption."]}, "run_times": {"this_property": ["r²SCAN+SOC single point with band energies, 7 runs (36 atoms, 18 k-points): from 49 s (bands at 18 k-points) to 7.9 min (bands at 123 k-points) on 16 vCPUs, summing to 26 min.", "BoltzTraP2, band interpolation and Boltzmann transport, 3 runs (36 atoms, 29 bands): from 33 s (315 irreducible k-points) to 48 s (603 irreducible k-points) on 4 vCPUs (AMD EPYC), summing to 2.1 min.", "Together these used 7.2 vCPU-hours."]}}